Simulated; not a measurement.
{"formula": "CsIrTe2", "space_group": "R3m", "property": "band gap", "method": {"name": "HSE06, without phonons or spin–orbit coupling, but for the values that name the coupling", "program": "dft", "known_error": "In our tests on nine compounds of Pd, Pt or Ir without moments, none an oxide, fluoride or chloride, HSE06 missed the measured gap by 0.3 eV on average, either way."}, "notes": ["In our tests on eight semiconductors of Ru or Ir, HSE06's gaps were 0.3 eV wider than measured on average, and r²SCAN's were the nearer in six.", "HSE06's band edges were sought on its k-mesh, at points where the ground state's bands lie at or near their edges, and where its own levels pointed to a narrower gap. So a place that symmetry doesn't fix is usually taken from those bands, and is only rough.", "The change that spin–orbit coupling makes to the gap is from HSE06 made self-consistent with it.", "Coordinates of k are in the reciprocal axes of the conventional cell."], "structure": {"cell": {"a": 4.127, "c": 24.722}, "sites": [["Cs", "3a", 0, 0, 0], ["Ir", "3a", 0, 0, 0.1683], ["Te", "3a", 0, 0, 0.5527], ["Te", "3a", 0, 0, 0.7834]], "relaxed_in": "r²SCAN+rVV10", "starting_structure": "a calculated one from the Alexandria database"}, "values": {"band_gap_eV": 1.63, "gap_type": "indirect", "valence_top_at": "near k = (0, 0.14, 0.5)", "conduction_bottom_at": "near k = (0, 0.23, 0.92)", "least_direct_gap_eV": 1.79, "least_direct_gap_at": "near k = (0, 0.21, 0.8)", "band_gap_with_spin_orbit_eV": 1.4, "least_direct_gap_with_spin_orbit_eV": 1.58}, "ground_state": {"method": "r²SCAN+rVV10", "program": "dft", "energy_above_hull_meV_per_atom": 59, "band_gap_eV": 1.17, "band_gap_with_spin_orbit_eV": 0.97, "magnetic_order": "none"}, "notes_on_the_results": {"notes": ["At their nearest, the two edges' k-points lie 0.19 Å⁻¹ apart."]}, "run_times": {"this_property": ["HSE06 single point with band energies, 2 runs (4 atoms): 11 s (32 k-points, bands at 4 k-points) and 36 s (196 k-points, bands at 7 k-points) on 16 vCPUs (Intel Xeon).", "HSE06+SOC single point with band energies (4 atoms, 32 k-points, bands at 4 k-points): 78 s on 16 vCPUs (Intel Xeon).", "Together these used 33 vCPU-minutes."]}}